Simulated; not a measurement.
{"formula": "YbCuSi", "space_group": "P6_3/mmc", "property": "surface energy and work function", "of": {"face": "(1 0 -1 2)", "termination": "CuSi, with 2 Yb at 0.44 Å beneath it as cut"}, "method": {"name": "r²SCAN on a slab", "program": "dft", "known_error": "In our r²SCAN tests on four faces of Fe and Ni, work functions were 0.25 to 1.0 eV too low, and Fe's mean surface energy matched measurement; other magnets' are untested."}, "notes": ["The slab was started in the crystal's magnetic order, and no other was tried at the face.", "Its f electrons can settle in other orbitals than the crystal's, which isn't checked directly. In our tests that moved a metal's surface energy by about 0.1 J/m², and made an oxide's far too high.", "The surface stress is rough: in our test on one face of a metal, it went from 0.8 to 1.9 N/m with the mesh and the thickness.", "The moments are sizes, for each element's outermost atoms, however deep those lie. Each is within a sphere whose radius is about 0.4 of its atom's shortest bond, so a change in that bond at the face changes the value by that alone.", "The cut breaks 14.1 Yb–Cu (3.05 Å), 14.1 Yb–Si (3.05 Å) and 4.7 Cu–Si (2.34 Å) bonds per nm², for the two new faces together.", "The slab is bare and stoichiometric. A learned potential (PET-OMat) chose its cut and starting positions, from which r²SCAN relaxed it, with its middle held. A reconstruction may have been missed, and no other thickness was tried.", "The values leave out spin–orbit coupling.", "The remaining notes are on the crystal's structure and ground state.", "r²SCAN binds trivalent Yb too weakly, by about 0.6 eV for each Yb atom beyond its usual error, and divalent YbCl₂ by 0.4, in our tests against measurement. It also puts Yb's filled 4f levels too high, which narrows the gap of a compound of divalent Yb or closes it."], "caution": "Some of these results are doubtful; see the notes after them.", "values": {"surface_energy_J_per_m2": 1.15, "work_function_eV": 2.97, "tensile_surface_stress_averaged_over_directions_N_per_m": 1.5, "outer_atoms_move_out_from_slab_middle_A": {"Si": -0.57, "Cu": -0.94}, "moment_within_spheres_of_topmost_atoms_μB": {"Yb": 0.14}, "their_moment_within_spheres_in_the_crystal_μB": {"Yb": 0.4}}, "structure": {"cell": {"a": 4.059, "c": 7.824}, "sites": [["Yb", "2a", 0, 0, 0], ["Cu", "2c", "1/3", "2/3", 0.25], ["Si", "2d", "1/3", "2/3", 0.75]], "relaxed_in": "r²SCAN", "starting_structure": "a measured one from the Crystallography Open Database", "slab": {"atoms": 60, "thickness_A": 13.1, "surface_cell": {"a": 4.06, "b": 21.04, "gamma": 90.0}}}, "ground_state": {"method": "r²SCAN", "program": "dft", "energy_above_hull_meV_per_atom": 0, "magnetic_order": "antiferromagnetic", "kind_of_order_is_decided_in_this_method": false}, "notes_on_the_results": {"notes": ["Relaxing forms new Cu–Si bonds of 2.40 Å in place of severed ones.", "It moves Cu atoms by up to 1.4 Å, so the values are of a face that has rearranged, and may no longer end as it was cut.", "The remaining notes are on the crystal's structure and ground state.", "Its volume ends 6% larger and its cell's c ends 9% longer than in the measured structure from which it began, which is beyond the usual error.", "Learned potentials relaxed some other structures of this formula and put them higher, and DFT didn't calculate them, so one may still be lower.", "The magnetic order is undecided, since the lowest states are too close to rank with confidence. DFT often gives a metal weak moments that the real one lacks, so this one's may not be real.", "Spin–orbit coupling takes the ground state's density of states at the Fermi level from 1.56 to 2.17 per eV per atom. So large a change may come from a sharp peak, and is then unreliable.", "Spin–orbit coupling takes the ground state's largest spin moment from 0.41 to 0.26 μB."]}, "run_times": {"this_property": ["The learned potential PET-OMat, first guess at the structure, which DFT may not use (12 atoms): 8 s on 4 vCPUs (AMD EPYC).", "The learned potential PET-OMat, screening and relaxations of candidate slabs, 3 runs (at most 96 atoms): from 31 s (1 face) to 6.1 min (13 faces) on 16 vCPUs (AMD EPYC), summing to 7.8 min.", "r²SCAN relaxation in a fixed cell, 7 runs (spin-polarised, cell with vacuum): from 32 s (12 atoms, 81 k-points, 5 steps) to 14 min (60 atoms, 18 k-points, 7 steps) on 16 vCPUs, summing to 34 min.", "r²SCAN single point, 9 runs (spin-polarised): from 28 s (12 atoms, 196 k-points, cell with vacuum) to 25 min (60 atoms, 42 k-points, cell with vacuum) on 16 vCPUs, summing to 54 min.", "Together these used 26 vCPU-hours.", "These runs were for 5 cuts of its faces together."]}}